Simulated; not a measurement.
{"formula": "Fe4Al13", "space_group": "C2/m", "property": "sound speeds, the Debye temperature, and rough estimates of the thermal conductivity", "method": {"name": "Christoffel's equation for sound, starting from the crystal as relaxed in revPBE", "program": "dft", "run_in": "revPBE", "by_quantity": ["Debye temperature, longitudinal speed of sound, transverse speed of sound: revPBE, from the elastic constants"], "in_general": "The elastic constants, from strained cells in the ground state's own method, give the speeds and the Debye temperature. Cahill's model gives the conductivity of a glass, and Slack's formula a rough one for the crystal, with no scattering calculated and the anharmonicity guessed from Poisson's ratio. In our test on 51 measured crystals, with r²SCAN's elastic constants, Slack's was typically off by a factor of 2.6, either way. The ground state's own program gives the stresses. Our own scripts fit the elastic constants to them, and apply the published formulas."}, "caution": "Some of these results are doubtful; see the notes after them.", "values": {"longitudinal_sound_speed_of_a_polycrystal_in_km/s": 7.52, "shear_sound_speed_of_a_polycrystal_in_km/s": 4.39, "Debye_mean_of_the_sound_speeds_in_km/s": 4.86, "highest_sound_speed_in_any_direction_in_km/s": 7.95, "lowest_sound_speed_in_any_direction_in_km/s": 4.0, "acoustic_impedance_of_a_polycrystal_in_MRayl": 28.9, "Debye_temperature_from_the_elastic_constants_in_K": 591, "least_lattice_thermal_conductivity_at_300_K_by_Cahill's_model_in_W/(m_K)": 1.21, "lattice_thermal_conductivity_at_300_K_by_Slack's_formula_in_W/(m_K)": null}, "structure": {"cell": {"a": 15.51, "b": 8.073, "c": 12.493, "beta": 107.69}, "sites": [["Fe", "4i", 0.0979, 0, 0.5147], ["Fe", "4i", 0.0985, 0, 0.8763], ["Fe", "4i", 0.4092, 0, 0.512], ["Fe", "4i", 0.4147, 0, 0.1172], ["Fe", "8j", 0.1802, 0.2934, 0.2222], ["Al", "2a", 0, 0, 0], ["Al", "4h", 0, 0.2498, 0.5], ["Al", "4i", 0.0211, 0, 0.6701], ["Al", "4i", 0.1766, 0, 0.2188], ["Al", "4i", 0.195, 0, 0.7274], ["Al", "4i", 0.2591, 0, 0.5385], ["Al", "4i", 0.2628, 0, 0.9648], ["Al", "4i", 0.4128, 0, 0.7117], ["Al", "4i", 0.4263, 0, 0.9198], ["Al", "4i", 0.4347, 0, 0.3268], ["Al", "8j", 0.0078, 0.2334, 0.1699], ["Al", "8j", 0.132, 0.212, 0.3903], ["Al", "8j", 0.1369, 0.2188, 0.0219], ["Al", "8j", 0.1783, 0.2805, 0.8346], ["Al", "8j", 0.1855, 0.2824, 0.6107]], "relaxed_in": "revPBE", "starting_structure": "a calculated one from the Materials Project"}, "notes_on_the_results": {"notes": ["Sound, from the elastic constants by the DFT code's revPBE: in a polycrystal 7.52 km/s lengthwise and 4.39 in shear, from a bulk modulus of 118 GPa, a shear modulus of 73.9 GPa and a density of 3.84 g/cm³. Its acoustic impedance is 28.9 MRayl.", "The three waves' speeds in km/s are 7.74, 4.38 and 4.37 along a; 7.53, 4.38 and 4.00 along b; 7.94, 4.38 and 4.03 along c. Over all directions they range from 4.00 to 7.95.", "Debye temperature: 591 K, from a mean speed of 4.86 km/s, which is over the single crystal's directions and weights the slowest waves most.", "Cahill's model gives 1.21 W/(m K) at 300 K for the conductivity that its lattice would have as a glass, which is roughly the least that it could have.", "In revPBE it is a metal, whose electrons carry and scatter heat, so Slack's estimate is left out.", "A strain moves atoms by up to 0.08 Å, so a constant may depend on the strain's size."]}, "run_times": {"this_calculation": ["revPBE relaxation in a fixed cell for the elastic constants, 9 runs (51 atoms, 245 k-points): from 2.9 min (4 steps) to 9.7 min (6 steps) on 16 vCPUs, summing to 57 min.", "revPBE single point for the elastic constants (51 atoms, 245 k-points): 57 s on 16 vCPUs (AMD EPYC).", "Together these used 16 vCPU-hours."]}}